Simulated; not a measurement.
{"formula": "GdCuO2", "space_group": "R-3m", "property": "phonon spectrum", "method": {"name": "harmonic phonons by finite displacements in r²SCAN", "program": "The DFT code for the forces and phonopy 4.13 for the interpolation, with our own scripts for the force constants and sums", "known_error": "In our tests of r²SCAN on magnetic insulators, mostly with a U, the highest optical frequency at Γ, without any longitudinal shift, was typically 1% from the measured one and at worst 35% (17 crystals), and the entropy, which lacks the spins' part, up to 22% too low (4)."}, "notes": ["The force constants are from frozen waves at 6 distinct wavevectors, on a superlattice that is at least 7 Å across.", "Its magnetic state has less symmetry than its space group, as has any distortion that comes with it, which can split modes, and where it makes two kinds of one named point, the softer is listed.", "The LO–TO splitting is from Born charges and ε∞ found by perturbation theory with PBEsol, on the crystal as relaxed in PBEsol, so the longitudinal modes and the highest frequency are less sure than the rest.", "The optical frequencies at Γ are without the shift of the longitudinal modes.", "On a superlattice under 10 Å across the displacements may be off by 5% or more, since it has few of the long waves on which they rest.", "The sums over the modes are given whether or not the crystal survives to each temperature, and leave out anharmonicity, thermal expansion and the spins' part.", "An instability between the calculated wavevectors could be missed, as could a weak one to a uniform strain.", "The Debye temperature is that of a Debye spectrum with the same mean frequency, and can lie far from the usual one, which rests on the sound waves.", "The dispersion's lines are in the reciprocal axes of the conventional cell, and run from Γ up to the wave that doubles the primitive cell. A point with * is interpolated, which is least sure for the lowest branches, and can make a real mode imaginary. At ζ = 0 the longitudinal modes have their shift for that direction. On a superlattice under 10 Å across, a low mode with * can be off by half or more, as one was in our test of HfVGe. The moments make some equivalent directions unlike. Each line is only one of those, and its indices don't say which.", "Wavevectors q are in the reciprocal axes of the conventional cell.", "The remaining notes are on the crystal's structure and ground state.", "r²SCAN binds monovalent Cu in oxides too weakly against divalent Cu and the metal, by about 0.1 eV for each Cu atom in our test against measurement. So it makes Cu₂O unstable against CuO and Cu, though the real one is stable.", "The gap in r²SCAN is typically 20 to 30% too narrow, by our tests.", "r²SCAN can choose the wrong magnetic order, or give one to a crystal that really has none."], "structure": {"cell": {"a": 3.612, "c": 16.998}, "sites": [["Gd", "3a", 0, 0, 0], ["Cu", "3b", 0, 0, 0.5], ["O", "6c", 0, 0, 0.3939]], "relaxed_in": "r²SCAN", "starting_structure": "a calculated one, made by putting other elements into a structure from the Materials Project or the Crystallography Open Database and relaxing it with the learned potential PET-OMat"}, "values": {"has_imaginary_modes": false, "highest_frequency_cm-1": 726, "optical_frequencies_at_gamma_cm-1": [113, 113, 210, 300, 300, 357, 358, 620, 672], "highest_longitudinal_frequency_at_gamma_cm-1": 696, "frequencies_at_zone_boundary_cm-1": {"q = (0, 1/2, 1)": [25, 81, 87, 116, 157, 226, 328, 328, 331, 446, 612, 641], "q = (0, 0, 3/2)": [29, 29, 108, 108, 142, 210, 262, 262, 381, 381, 655, 726], "q = (1/2, 0, 1/2)": [67, 77, 97, 107, 183, 210, 303, 303, 357, 458, 603, 650]}, "dispersion_cm-1": {"(ζ, 0, 0)": {"ζ = 0": [0, 0, 0, 113, 125, 210, 300, 357, 358, 432, 620, 672], "ζ = 3/8*": [54, 82, 90, 112, 177, 203, 312, 319, 347, 454, 617, 639], "ζ = 3/4*": [85, 88, 101, 101, 148, 204, 307, 325, 349, 416, 617, 680], "ζ = 9/8*": [54, 74, 109, 110, 113, 214, 275, 329, 371, 373, 639, 705], "ζ = 3/2": [25, 81, 87, 116, 157, 226, 328, 328, 331, 446, 612, 641]}, "(ζ, ζ, 0)": {"ζ = 0": [0, 0, 0, 113, 125, 210, 300, 357, 358, 432, 620, 672], "ζ = 1/6*": [48, 88, 88, 117, 169, 190, 317, 322, 362, 440, 631, 634], "ζ = 1/4*": [48, 82, 92, 136, 186, 191, 313, 324, 369, 430, 611, 638], "ζ = 1/3*": [38, 86, 87, 149, 177, 200, 311, 356, 363, 411, 603, 642], "ζ = 1/2": [25, 81, 87, 116, 157, 226, 328, 328, 331, 446, 612, 641]}, "(0, 0, ζ)": {"ζ = 0": [0, 0, 0, 113, 113, 247, 300, 300, 357, 358, 672, 696], "ζ = 3/8*": [10, 10, 47, 113, 113, 243, 293, 293, 362, 363, 667, 703], "ζ = 3/4*": [20, 20, 91, 111, 111, 233, 279, 279, 371, 372, 660, 714], "ζ = 9/8*": [27, 27, 109, 109, 126, 219, 267, 267, 378, 378, 656, 722], "ζ = 3/2": [29, 29, 108, 108, 142, 210, 262, 262, 381, 381, 655, 726]}}, "density_of_states": {"bin_width_cm-1": 40, "percent_of_modes": [1, 8, 21, 7, 6, 6, 0, 9, 13, 4, 5, 2, 0, 0, 0, 9, 7, 1, 0]}, "mean_frequency_cm-1": 284, "mean_frequency_by_element_cm-1": {"Gd": 129, "Cu": 160, "O": 423}, "debye_temperature_of_the_mean_frequency_K": 545, "widest_gap_cm-1": 145, "branch_groups": [{"branches": 6, "range_cm-1": [0, 247], "kinetic_energy_percent": {"Gd": 48, "Cu": 45}}, {"branches": 4, "range_cm-1": [262, 458], "kinetic_energy_percent": {"O": 96}}, {"branches": 2, "range_cm-1": [603, 726], "kinetic_energy_percent": {"O": 88, "Cu": 12}}], "zero_point_energy_meV_per_atom": 52.8, "vibrational_free_energy_meV_per_atom": {"50 K": 52, "100 K": 49, "200 K": 34, "298 K": 11, "600 K": -99, "1000 K": -301}, "vibrational_entropy_J_per_K_mol_atoms": {"50 K": 3.2, "100 K": 9.0, "200 K": 18.9, "298 K": 26.6, "600 K": 42.2, "1000 K": 54.5}, "isochoric_heat_capacity_J_per_K_mol_atoms": {"50 K": 5.8, "100 K": 11.1, "200 K": 17.5, "298 K": 20.6, "600 K": 23.6, "1000 K": 24.4}, "isochoric_specific_heat_at_298_K_J_per_g_K": 0.326, "mean_on_site_force_constant_N_per_m": {"Gd": 200, "Cu": 184, "O": 190}, "rms_displacement_along_one_axis_at_298_K_Å": {"Gd": 0.085, "Cu": 0.113, "O": 0.085}, "rms_displacement_along_one_axis_at_0_K_Å": {"Gd": 0.034, "Cu": 0.05, "O": 0.055}, "rms_displacement_by_axis_at_298_K_Å": {"Gd": {"c": 0.115, "perpendicular to c": 0.064}, "Cu": {"c": 0.073, "perpendicular to c": 0.128}, "O": {"c": 0.077, "perpendicular to c": 0.089}}}, "ground_state": {"method": "r²SCAN", "program": "dft", "energy_above_hull_meV_per_atom": 22, "magnetic_order": "antiferromagnetic"}, "notes_on_the_results": {"notes": ["The zone's boundary is listed only where a wave doubles the cell. The softest mode there has 63% of its kinetic energy on Gd and 31% on Cu. Cu moves furthest.", "The forces are those of its calculated antiferromagnetic order at 0 K."]}, "run_times": {"this_property": ["r²SCAN single point, 17 runs (8 atoms, 120 k-points, spin-polarised): 25 to 57 s each on 4 vCPUs (AMD EPYC), summing to 13 min.", "r²SCAN single point, 25 runs (16 atoms, 60 k-points, spin-polarised): 23 to 48 s each on 16 vCPUs (AMD EPYC), summing to 11 min.", "PBEsol single point, 2 runs (8 atoms, spin-polarised): 8 s (80 k-points) and 25 s (384 k-points) on 4 vCPUs (AMD EPYC).", "PBEsol relaxation (8 atoms, 80 k-points, spin-polarised, 5 steps): 18 s on 4 vCPUs (AMD EPYC).", "PBEsol single point with band energies (8 atoms, 384 k-points, bands at 141 k-points, spin-polarised): 12 s on 16 vCPUs (AMD EPYC).", "PBEsol single point with band energies, 2 runs (8 atoms, 384 k-points, spin-polarised): 24 s (bands at 36 k-points) and 27 s (bands at 26 k-points) on 4 vCPUs (AMD EPYC).", "PBEsol DFPT permittivity and Born charges with their ground state (8 atoms, 128 k-points, 128-point k-mesh for the field's response in a reduced basis, 864-point k-mesh for the sum of the electric susceptibility, spin-polarised): 2.3 min on 16 vCPUs (AMD EPYC).", "phonopy, phonon spectrum and thermal properties from given force constants (4 atoms): 2 s on 4 vCPUs (AMD EPYC).", "phonopy, phonon density of states from given force constants (4 atoms): 2 s on 4 vCPUs (AMD EPYC).", "phonopy, phonon dispersion from given force constants (4 atoms): 2 s on 4 vCPUs (AMD EPYC).", "Together these used 4.7 vCPU-hours."]}}